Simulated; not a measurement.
{"formula": "Ca3MgPt8", "space_group": "R3m", "property": "optical response and colour of a metal", "method": {"name": "r²SCAN", "program": "dft", "known_error": "In our tests on 21 metals, its reflectance near 633 nm missed the measured one by 4 percentage points in the median, but by 19 to 28 in copper, TiN and AuAl₂, and in an earlier test by 38 in VN."}, "notes": ["The spectrum is that of independent particles, without local fields or spin–orbit coupling. The free electrons' damping isn't calculated, but taken as 0.1 eV. The transitions between bands are smeared by 0.1 eV, and their lifetimes, which would smooth peaks and dips, are left out.", "A reflectance is a flat surface's at normal incidence, and the colour is that of its mirror reflection in daylight. They and ε are means over polarisations. The film is free-standing and has that mean ε, and the sunlight is AM1.5G. The sphere is far smaller than the wavelength, and a value for a range is a mean over photon energy.", "The lowest plasmon is taken as the first energy at which ε₁ rises through zero with an ε₂ under 2, or under 5 if that zero is sharp."], "values": {"unscreened_plasma_energy_of_free_electrons_eV": 4.2, "least_unscreened_plasma_energy_over_polarisations_eV": 4.1, "polarisation_of_plasmon_and_onset": "none, as they are those of the mean ε", "lowest_plasmon_eV": null, "interband_onset_eV": null, "reflectance_percent": {"450 nm": 55, "550 nm": 55, "633 nm": 60, "650 nm": 60}, "permittivity_at_633_nm": {"ε1": -6.3, "ε2": 18}, "interband_ε2": {"0.5 eV": 80, "0.75 eV": 45, "1 eV": 31, "1.25 eV": 37, "1.5 eV": 23, "2 eV": 17, "3 eV": 11, "5 eV": 6.0}, "plasmonic_quality_−ε1/ε2_at_633_nm": 0.35, "colour_CIELAB": {"L*": 80, "a*": 3, "b*": 1, "C*": 3}, "sunlight_absorbed_by_an_opaque_piece_percent": 36, "daylight_through_a_10_nm_film_percent": 27, "width_of_hyperbolic_range_eV": 0.0, "absorption_of_a_small_sphere_in_water_um2_per_um3": {"400 to 700 nm": 18, "700 to 1350 nm": 5.0}, "mean_interband_ε2_from_800_to_2500_nm": 40}, "structure": {"cell": {"a": 5.371, "c": 26.35}, "sites": [["Ca", "3a", 0, 0, 0], ["Ca", "3a", 0, 0, 0.1267], ["Ca", "3a", 0, 0, 0.5045], ["Mg", "3a", 0, 0, 0.6283], ["Pt", "3a", 0, 0, 0.314], ["Pt", "3a", 0, 0, 0.8144], ["Pt", "9b", 0.166, 0.834, 0.8989], ["Pt", "9b", 0.1679, 0.8321, 0.3965]], "relaxed_in": "r²SCAN", "starting_structure": "a calculated one from the Alexandria database"}, "ground_state": {"method": "r²SCAN", "program": "dft", "energy_above_hull_meV_per_atom": 25, "magnetic_order": "none"}, "notes_on_the_results": {"notes": ["The free electrons' plasma energy is 4.20 eV (4.2 across c and 4.1 along c). The mean ε₁ first rises through zero at 5.90 eV, but with an ε₂ of 4.5 that is too damped to count as a plasmon. With such a loss a zero counts only if its width is under a fifth of its energy, and this one's width is more than that energy. The mean ε has no plasmon up to 24 eV.", "The mean ε₂ of the transitions between bands is already over 1 at 0.3 eV, the lowest energy that is looked at, so no onset is given.", "The absorption of a small sphere of it in water has no strong, clear peak between 0.5 and 5 eV, but rises to 77 μm² per μm³ by 5 eV. The sphere's plasmon needs ε₁ near −3.5 and a small ε₂.", "From 7.17 eV to 7.25 eV, ε₁ is negative for one polarisation and positive for another, and that is the widest of several such stretches. But to count as hyperbolic it has to be larger in size than ε₂ in both, and no such range is 0.05 eV wide. Within that stretch it comes nearest at 7.22 eV, where ε is 0.10 + 3.8i across c and −0.11 + 3.7i along c."]}, "run_times": {"this_property": ["r²SCAN single point with independent-particle optics (12 atoms, 256 k-points, 214 bands, k·p interpolation between the k-points): 2.7 min on 4 vCPUs (AMD EPYC)."]}}